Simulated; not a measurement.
{"formula": "HoVB4", "space_group": "Pbam", "property": "phonon-limited electrical resistivity", "method": {"name": "Harmonic phonons and their coupling to the electrons by linear response in PBEsol, without spin–orbit coupling, and then the Boltzmann equation, whose result our own script scales to the converged plasma energy", "program": "our DFT code", "known_error": "In our tests on 16 compounds, which were without spin–orbit coupling, it gave 0.45 to 1.6 times the measured resistivities, and typically 0.75 times, but no crystal in those tests has 4f moments."}, "notes": ["The mesh of phonons stands for a supercell 12 Å wide. The electrons' smearing of 0.4 eV, with which the phonons were calculated, can hide a weak charge-density wave. For the sums over the Fermi surface, the phonons and their coupling were interpolated onto a much denser mesh.", "The resistivity that is given without an axis is the inverse of the conductivity's mean over directions, the mean free path is a mean too, and the plasma energy a root mean square.", "The 4f moments of Ho, which would scatter the carriers too, are left out.", "In our tests on 19 superconductors, which were without spin–orbit coupling, λ in PBEsol missed the value inferred from experiment by a factor of 1.4 on average.", "It's in PBEsol since our DFT code's linear response in r²SCAN, as we've set it up, could have outlasted the time that we give a run.", "The remaining notes are on the crystal's structure and ground state.", "Ho is calculated as trivalent, with its 4f electrons held in the core, so their moment and levels are left out. Its PAW file is pslibrary's, regenerated with an added f projector that was set by agreement with VASP."], "caution": "Some of these results are doubtful; see the notes after them.", "values": {"resistivity_300K_microohm_cm": 40, "resistivity_by_axis_300K_microohm_cm": {"a": 60, "b": 46, "c": 27}, "resistivity_rise_300K_percent_per_K": 0.5, "resistivity_77K_microohm_cm": 2.4, "resistivity_of_8nm_wire_along_best_of_three_axes_300K_microohm_cm": 57, "current_weighted_mean_free_path_300K_nm": 13, "drude_lifetime_300K_fs": 39, "electronic_thermal_conductivity_by_wiedemann_franz_300K_W_per_m_K": 18, "plasma_energy_eV": 1.8, "plasma_energy_by_axis_eV": {"a": 1.4, "b": 1.6, "c": 2.2}, "root_mean_square_fermi_speed_1e6_m_per_s": 0.27, "states_of_both_spins_at_fermi_level_per_eV_per_atom": 0.16, "electron_phonon_coupling_lambda": 0.14, "transport_electron_phonon_coupling": 0.15, "phonon_energy_below_which_half_of_the_transport_coupling_lies_meV": 44, "phonon_energy_below_which_half_of_the_resistivity_at_77K_lies_meV": 19}, "structure": {"cell": {"a": 5.984, "b": 11.581, "c": 3.42}, "sites": [["Ho", "4g", 0.1241, 0.1515, 0], ["V", "4g", 0.1271, 0.4171, 0], ["B", "4h", 0.0233, 0.6922, 0.5], ["B", "4h", 0.1149, 0.5475, 0.5], ["B", "4h", 0.1357, 0.9676, 0.5], ["B", "4h", 0.2138, 0.8144, 0.5]], "relaxed_in": "r²SCAN", "starting_structure": "a calculated one from the Materials Project"}, "ground_state": {"method": "r²SCAN", "program": "our DFT code", "energy_above_hull_meV_per_atom": 0, "magnetic_order_without_4f_moments": "none"}, "notes_on_the_results": {"notes": ["The ground state is a semimetal, whose bands overlap by under 0.5 eV, so the values depend strongly on where the functional puts the bands' edges. Two such crystals that we compared with measurements got only about a third of their measured resistivities.", "The values aren't for the structure given, but for the one to which it relaxes again in PBEsol, where its volume is 1.9% smaller.", "In μΩ cm, the resistivity is 1207 times the transport coupling, λ_tr, over the square of the plasma energy in eV, times 0.74 for how fully 300 K excites the phonons, and times 0.95 for the rest: the current favours the states that scatter least, and the bands change within kT of the Fermi level. The rise with temperature and the value at 77 K are by Ziman's formula, which at 77 K lay 10 to 80% above the full Boltzmann equation in our tests.", "The wire is a square one along c, the best of three directions at right angles, whose walls scatter every electron diffusely. Wires in other directions may differ: in our two tests on cubic metals, they gave up to 7% more in NiAl, and about twice as much in ReO₃.", "The mean free path isn't scaled to the converged plasma energy, and its convergence with the mesh for the Fermi surface wasn't checked. With an eighth of the points on the mesh for the Fermi surface, the resistivity comes out within 1%, and the wire's differs by 1%. The full mesh's density of states is within 3% of the converged one. The phonons' own mesh wasn't refined. At q = (0, 0, 0.5), q = (0, 0.5, 0), q = (0, 0.5, 0.5), q = (0.5, 0, 0), q = (0.5, 0.5, 0) and q = (0.5, 0.5, 0.5) in the reciprocal axes of the cell that is given, where a distortion would double the primitive cell, the phonons are merely interpolated, so an instability there could be missed."]}, "run_times": {"this_property": ["Our DFT code, PBEsol single point (24 atoms, 48 k-points): 10 s on 4 vCPUs (Intel Xeon).", "Our DFT code, PBEsol single point (24 atoms, 360 k-points): 6 s on 16 vCPUs (Intel Xeon).", "Our DFT code, PBEsol relaxation (24 atoms, 180 k-points, 6 steps): 31 s on 16 vCPUs (Intel Xeon).", "Our DFT code, PBEsol DFPT electron–phonon coupling with its ground state, Boltzmann resistivity and Eliashberg equations (24 atoms, 162 k-points, 6-point q-mesh, 3,072-point fine k- and q-mesh): 2.0 h on 60 vCPUs (Intel Xeon).", "Together these used 122 vCPU-hours."]}}